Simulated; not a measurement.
{"material": "amorphous Zn₆₀In₄₀ oxide", "family": "amorphous oxide semiconductors", "design": {"base": "In", "second": "Zn", "second_percent": 60, "third": null, "third_percent": 0, "fourth": null, "fourth_percent": 0}, "nominal_atomic_percent": {"In": 18.18, "O": 54.55, "Zn": 27.27}, "method": "One cell of this glass, which learned potentials quenched from the melt and DFT then relaxed. One cell's values scatter about the glass's. Springs kept the hot anions from pairing. So fast a quench leaves more disorder than a real glass has, and the composition may really crystallise or unmix. VASP then calculated the cells in r²SCAN+rVV10 at one k-point, without spin. A cell counts as relaxed if no force is over 0.15 eV/Å. A learned potential proposes how the ions follow a strain or a field, and directions in which it slides are pinned. That can leave one cell's modulus a fifth too high. The moduli are Voigt's averages, an upper bound. Neighbours are counted within 1.32 times the cation's usual distance to its three nearest anions, and their means are over the cations. The mean bond length averages each kind of bond's median. The formation energy is from the elements' crystals and molecules, whose runs had their own cutoff and k-meshes, with no correction. The electrons' responses are plain r²SCAN's. ε∞ is from our DFT code, by perturbation theory on a 3×3×3 mesh, with the cells as VASP had relaxed them. The ions' part of κ is VASP's, with Born charges from a finite field at one k-point. The spectrum is VASP's, of independent electrons on a 3×3×3 mesh, with the empty bands raised by HSE06's shift. Tauc's line is fitted where α is 30,000 to 200,000 per cm, and no gap is given where it ends well below the cells' lowest transitions. The index is at 633 nm, from our DFT code's ε∞, with that spectrum's dispersion.", "check_against_measurements": {"summary": "Against measurements on dense films and bulk glasses of oxides and oxynitrides, this method's mean error, and its root-mean-square error in a change, were: density 1% low and 5% (45 cases); Young's modulus 18% low and 21% (29 cases); index 1% high and 3% (34 cases); dielectric constant κ 3% low and 37% (76 cases); Tauc gap 13% low and 23% (31 cases, and 1 with no value). Over amorphous materials of all sorts, they were 1% high and 2% for 50 bond lengths, and 1% high and 13% for 53 coordination numbers. No formation energy or thermal conductivity was compared. Those cases had ε∞ from VASP's finite field at one k-point, so the index and κ with our DFT code's ε∞ haven't been compared with measurements.", "properties": {"density": {"bar": "met", "least_change_taken_as_resolved": "12%"}, "Young's modulus": {"bar": "missed, with an error in a change of 21% (23% among films), against a bar of 11% and 64% for predicting no change", "least_change_taken_as_resolved": "26%"}, "refractive index": {"bar": "missed, with an error in a change of 4.1% among films, against a bar of 3.5% and 19% for predicting no change", "least_change_taken_as_resolved": "7%"}, "dielectric constant κ": {"bar": "missed, with an error in a change of 37% (45% among films), against a bar of 15% and 90% for predicting no change", "least_change_taken_as_resolved": "57%"}, "mean bond length": {"bar": "missed, with an error in a change of 2.7% among films, against a bar of 2% and 22% for predicting no change", "least_change_taken_as_resolved": "4%"}, "mean coordination number": {"bar": "missed, with an error in a change of 13% (15% among films), against a bar of 10% and 69% for predicting no change", "least_change_taken_as_resolved": "17%"}}}, "atoms_in_the_cell": {"In": 18, "O": 54, "Zn": 27}, "density_g_per_cm3": 6.104, "youngs_modulus_gpa": 85.847, "mean_coordination": 4.6, "mean_bond_length_angstrom": 2.057, "formation_energy_ev_per_atom": -1.627, "static_dielectric_constant": 13.995, "refractive_index": 2.227, "bulk_modulus_gpa": 78.6, "shear_modulus_gpa": 32.568, "electronic_dielectric_constant": 4.506, "hse06_gap_between_levels_at_gamma_ev": 2.155, "failures": [], "structure_from_the_learned_potential": {"cubic_cell_side_angstrom": 10.876, "positions_angstrom": {"In": [[8.611, 6.279, 6.387], [7.129, 4.156, 4.286], [0.209, 9.083, 5.604], [0.949, 2.848, 10.384], [4.142, 7.971, 0.751], [9.076, 1.29, 5.59], [3.741, 2.244, 3.724], [10.456, 10.196, 0.382], [6.605, 4.721, 1.066], [2.802, 7.451, 6.169], [1.728, 8.659, 9.358], [3.053, 0.427, 0.437], [1.693, 8.49, 2.655], [9.281, 8.72, 8.641], [5.098, 10.296, 2.683], [7.918, 1.439, 2.291], [5.563, 6.761, 6.554], [3.55, 5.213, 9.17]], "O": [[8.321, 2.19, 7.31], [0.532, 2.283, 8.435], [7.713, 6.151, 0.12], [9.469, 8.224, 6.517], [3.376, 9.988, 9.665], [10.739, 5.833, 1.725], [8.653, 9.351, 10.639], [10.872, 0.216, 6.111], [5.339, 5.976, 8.434], [7.681, 9.932, 7.969], [0.892, 8.594, 0.681], [0.083, 9.998, 9.111], [2.204, 8.866, 4.704], [4.369, 3.348, 8.214], [1.224, 8.134, 7.294], [6.066, 5.455, 2.968], [2.769, 6.768, 2.067], [8.182, 10.453, 4.771], [8.18, 6.865, 8.438], [4.997, 4.263, 10.825], [8.935, 5.427, 4.386], [9.728, 0.328, 2.21], [4.049, 6.051, 5.198], [0.976, 0.848, 0.521], [6.964, 10.59, 1.79], [7.041, 7.616, 5.42], [6.897, 4.99, 6.25], [3.255, 9.665, 1.723], [10.844, 6.974, 9.487], [2.987, 7.137, 10.094], [5.215, 8.179, 2.633], [3.235, 4.077, 2.767], [2.632, 0.199, 7.044], [7.532, 2.077, 4.255], [2.022, 4.699, 10.566], [8.257, 7.908, 2.633], [10.656, 8.515, 3.605], [2.69, 2.74, 5.656], [6.002, 8.447, 10.676], [4.433, 8.5, 6.927], [1.195, 5.424, 4.577], [4.657, 0.283, 4.495], [5.403, 0.853, 7.219], [6.469, 1.201, 10.026], [3.127, 2.266, 10.406], [2.403, 5.61, 7.406], [10.131, 4.926, 7.06], [9.818, 3.966, 10.082], [0.543, 3.216, 1.7], [10.401, 2.584, 4.618], [8.05, 3.459, 1.845], [5.306, 3.142, 5.029], [1.959, 0.895, 3.703], [4.431, 1.359, 1.885]], "Zn": [[1.328, 4.802, 2.726], [0.843, 0.489, 7.918], [6.526, 6.996, 9.472], [6.649, 7.348, 3.544], [9.778, 4.171, 1.212], [7.145, 0.917, 8.223], [2.597, 4.628, 5.693], [1.141, 6.436, 0.287], [6.806, 10.314, 10.644], [10.524, 4.418, 5.119], [9.717, 3.235, 8.181], [1.104, 1.716, 5.298], [3.557, 1.9, 7.234], [5.048, 2.432, 9.869], [4.073, 5.868, 3.243], [5.638, 3.777, 6.927], [8.961, 9.62, 3.219], [2.952, 10.584, 5.164], [9.759, 6.739, 3.111], [3.363, 3.686, 0.912], [6.033, 1.286, 5.421], [0.593, 6.123, 7.847], [0.529, 1.46, 2.496], [4.287, 10.161, 7.909], [9.263, 5.791, 9.763], [7.669, 9.291, 6.182], [7.697, 8.001, 0.848]]}}, "structure_relaxed_by_dft": {"cubic_cell_side_angstrom": 10.851, "positions_angstrom": {"In": [[8.586, 6.261, 6.363], [7.118, 4.136, 4.263], [0.208, 9.069, 5.594], [0.938, 2.845, 10.36], [4.121, 7.945, 0.735], [9.06, 1.3, 5.539], [3.736, 2.225, 3.722], [10.424, 10.191, 0.389], [6.58, 4.744, 1.058], [2.785, 7.422, 6.144], [1.726, 8.651, 9.339], [3.045, 0.431, 0.442], [1.677, 8.476, 2.647], [9.272, 8.68, 8.632], [5.087, 10.249, 2.671], [7.853, 1.447, 2.216], [5.547, 6.717, 6.551], [3.543, 5.186, 9.147]], "O": [[8.303, 2.191, 7.265], [0.548, 2.296, 8.398], [7.707, 6.154, 0.124], [9.446, 8.206, 6.507], [3.386, 9.964, 9.652], [10.704, 5.841, 1.722], [8.639, 9.322, 10.618], [10.829, 0.224, 6.094], [5.321, 5.971, 8.434], [7.642, 9.893, 7.999], [0.892, 8.591, 0.674], [0.074, 9.987, 9.096], [2.2, 8.833, 4.687], [4.373, 3.338, 8.2], [1.222, 8.123, 7.282], [6.05, 5.439, 2.963], [2.735, 6.737, 2.056], [8.11, 10.436, 4.79], [8.16, 6.837, 8.411], [4.965, 4.28, 10.807], [8.916, 5.413, 4.367], [9.681, 0.358, 2.203], [4.047, 6.024, 5.186], [0.971, 0.86, 0.518], [6.953, 10.528, 1.78], [7.017, 7.588, 5.424], [6.886, 4.957, 6.234], [3.246, 9.638, 1.712], [10.806, 6.973, 9.464], [2.971, 7.115, 10.059], [5.179, 8.13, 2.629], [3.225, 4.056, 2.778], [2.622, 0.189, 7.042], [7.535, 2.067, 4.202], [2.005, 4.684, 10.53], [8.22, 7.899, 2.65], [10.616, 8.526, 3.596], [2.7, 2.722, 5.652], [5.98, 8.435, 10.657], [4.425, 8.476, 6.885], [1.208, 5.453, 4.578], [4.663, 0.254, 4.485], [5.401, 0.85, 7.202], [6.512, 1.23, 10.027], [3.127, 2.262, 10.378], [2.398, 5.597, 7.388], [10.109, 4.917, 7.033], [9.788, 3.936, 10.059], [0.552, 3.226, 1.698], [10.406, 2.58, 4.582], [8.014, 3.469, 1.829], [5.305, 3.106, 4.996], [1.965, 0.879, 3.694], [4.452, 1.353, 1.886]], "Zn": [[1.338, 4.83, 2.715], [0.832, 0.488, 7.905], [6.519, 6.992, 9.452], [6.619, 7.32, 3.554], [9.753, 4.176, 1.229], [7.143, 0.925, 8.197], [2.607, 4.605, 5.68], [1.142, 6.422, 0.284], [6.799, 10.279, 10.582], [10.518, 4.415, 5.095], [9.698, 3.237, 8.14], [1.116, 1.701, 5.308], [3.548, 1.887, 7.242], [5.056, 2.43, 9.861], [4.064, 5.858, 3.231], [5.637, 3.709, 6.883], [8.9, 9.628, 3.22], [2.966, 10.537, 5.171], [9.73, 6.745, 3.112], [3.339, 3.683, 0.92], [6.06, 1.237, 5.387], [0.589, 6.111, 7.832], [0.515, 1.479, 2.518], [4.298, 10.122, 7.892], [9.24, 5.763, 9.74], [7.628, 9.261, 6.2], [7.676, 7.999, 0.865]]}}, "run_times": ["melt and quench on the learned potential PET-MAD-S 1.6, 6 runs (99 atoms): 2,056 to 3,878 s each on 16 vCPUs (AMD EPYC, Intel Xeon).", "r²SCAN response to a field in our DFT code, 4 runs (99 atoms): 30 to 32 s each on one H100."]}